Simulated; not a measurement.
{"formula": "Eu5Bi3", "space_group": "P6_3/mcm", "property": "orbital make-up of the electronic states", "method": {"name": "r²SCAN+rVV10, with Löwdin's projections of the states", "program": "our DFT code", "known_error": "In our tests on 61 crystals, our DFT code and VASP agreed within 0.05 eV on a centre and 1 point on a share nine times in ten, but another choice of orbitals often changes a share by 10 to 60% of itself, and typically moves a centre by 0.1 eV, or by 0.3 for an early metal's d and 0.7 for a metal's p."}, "notes": ["Our DFT code projects the states on free atoms' orbitals, made orthogonal by Löwdin's method, and our own script averages over energy, so counts and shares are approximate.", "A shell's centre is the mean energy of the middle 80% of its filled states, over all its element's atoms, and its marks are the means around their 10% and 90% points. Its count includes its share of the bonds, so a formally empty shell has one too.", "Energies are from the Fermi level, and states are counted down to −12 eV, or −17 for Eu 5d, Bi 6s and Bi 6p. A shell may have gaps between its marks, so its centre is a mean and needn't be a level. Weight in a distant band can pull a mark far out, and the centre too.", "Densities of states are of both spins, and are converged to about 5%, except beside narrow peaks and in dips. Those at the Fermi level are averaged over about 0.1 eV, so beside a steep edge they take in its tail.", "The rest of the states lies in shells that aren't named, such as most elements' outer s, or in no orbital, as between the atoms. Most metals' empty p shells aren't projected on, so their neighbours' counts and shares take in part of that weight.", "The d shell of Eu is wide enough to take in part of the neighbours' states, so its weight in the filled states and at the Fermi level can be too high.", "These states are calculated without spin–orbit coupling, which would split Bi 6p and Eu 4f.", "The remaining notes are on the crystal's structure and ground state.", "A real form can lie above another if it is made at high pressure or temperature. DFT can also misrank two forms, as r²SCAN puts rutile above anatase, and hcp Co above bcc.", "r²SCAN can make the volume of a compound of divalent Eu 5% too small."], "caution": "The crystal's structure or ground state is in some doubt; see the notes after the results.", "structure": {"cell": {"a": 9.502, "c": 7.059}, "sites": [["Eu", "4d", "1/3", "2/3", 0], ["Eu", "6g", 0.2528, 0, 0.25], ["Bi", "6g", 0.6117, 0, 0.25]], "relaxed_in": "r²SCAN+rVV10", "starting_structure": "a measured one from the Crystallography Open Database"}, "values": {"filled_shells": {"Eu 5d": {"electrons_per_atom": 1.4, "centre_eV": null, "lower_mark_eV": null, "upper_mark_eV": -0.5}, "Eu 4f": {"electrons_per_atom": 6.9, "centre_eV": -0.32, "lower_mark_eV": -0.5, "upper_mark_eV": -0.2}, "Bi 6s": {"electrons_per_atom": 1.5, "centre_eV": -10.68, "lower_mark_eV": -11.0, "upper_mark_eV": -10.2}, "Bi 6p": {"electrons_per_atom": 3.7, "centre_eV": -2.19, "lower_mark_eV": -3.4, "upper_mark_eV": -1.2}}, "states_at_the_fermi_level_per_eV_per_atom": null, "mean_states_per_eV_per_atom_in_ranges_from_the_fermi_level": {"−1.5 to 0 eV": 3.31, "−0.3 to 0 eV": 7.14, "0 to 0.3 eV": 0.23, "0 to 1.5 eV": 0.62}, "shares_at_the_fermi_level_percent": {"Eu 4f": 63, "Eu 5d": 28, "Bi 6p": 6, "the rest": 2}, "states_at_the_fermi_level_per_eV_per_atom_of_its_element": null}, "ground_state": {"method": "r²SCAN+rVV10", "program": "our DFT code", "energy_above_hull_meV_per_atom": 10, "magnetic_order": "ferromagnetic"}, "notes_on_the_results": {"notes": ["Part of Eu 5d lies far down, among the s bands, which pull its lower mark down to −8.5 eV, and can pull its centre too, which comes out at −2.35 eV, so neither is given as a value.", "No value is given for the states at the Fermi level, since the states vary too steeply with energy there for an average to describe them.", "Within 1.5 eV of the Fermi level the density of states, per eV and atom and averaged over about 0.1 eV, is highest (14.91) at −0.30 eV. It stays above half of that from −0.47 to −0.18 eV. Within 1.5 eV of the Fermi level it is lowest (0.21) at +0.10 eV.", "The remaining notes are on the crystal's structure and ground state.", "The crystal lies 10 meV per atom above another structure of this formula, one built by analogy with a form of Ca₅Bi₃, in space group Pnma.", "r²SCAN puts europium's filled 4f states too high, which often closes a gap, and then makes its magnetic order unreliable. In that functional the crystal's electrons nearly fill whole bands, so the real one may well be a semiconductor.", "r²SCAN+rVV10 can choose the wrong magnetic order in a metal."]}, "run_times": {"this_property": ["Our DFT code, r²SCAN+rVV10 single point with density of states (16 atoms, 5×5×5 k-mesh, 640-point k-mesh for the density of states, spin-polarised): 3.0 min on 16 vCPUs (AMD EPYC)."]}}